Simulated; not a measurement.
{"formula": "CaMgRh", "space_group": "Imma", "property": "Bader charges", "method": {"name": "r²SCAN, with Bader's analysis of the density", "program": "our DFT code", "known_error": "In our tests on over 100 crystals, our DFT code's and VASP's mean charges of an element differed by 0.01 e in the median, and by about 0.3 e at most, in perchlorates, where our DFT code's match a calculation with all the electrons."}, "notes": ["A Bader charge is not an oxidation state: in a salt it's usually smaller, and in an alloy it also counts how the atoms share the space.", "Our own script averages the atoms' charges, and gives any maximum of the density on a bond between two like atoms of a non-metal or metalloid to those atoms.", "Electrons between the atoms, as in an electride, count as an atom's unless the density has a maximum there."], "structure": {"cell": {"a": 5.934, "b": 5.937, "c": 7.049}, "sites": [["Ca", "4e", 0, 0.25, 0.6589], ["Mg", "4c", 0.25, 0.25, 0.25], ["Rh", "4a", 0, 0, 0]], "relaxed_in": "r²SCAN", "starting_structure": "a calculated one from the Alexandria database"}, "values": {"mean_charges_e": {"Ca": 1.24, "Mg": 1.28, "Rh": -2.52}, "mean_basin_volumes_Å3": {"Ca": 14.9, "Mg": 9.0, "Rh": 38.2}}, "ground_state": {"method": "r²SCAN", "program": "our DFT code", "energy_above_hull_meV_per_atom": 55, "magnetic_order": "none"}, "notes_on_the_results": {"notes": ["The remaining notes are on the crystal's structure and ground state.", "Another structure of this formula, one from OQMD in space group Pnma, lies 47 meV per atom below the crystal."]}, "run_times": {"this_property": ["Our DFT code, r²SCAN single point with Bader charges (6 atoms, 9×9×9 k-mesh): 13 s on 4 vCPUs (Intel Xeon)."]}}